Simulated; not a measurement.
{"step": "cyclo[CH2CH2CH2CH2CHCH]* → cyclo[CH2CH2CH2CHCHCH]* + H*", "face": "Al₃Ti(110)", "about": "Part of a network of reactions for the thermal atomic layer deposition of Al3Ti on itself. The slab was cut from the crystal at rev-vdW-DF2's lattice (a = 3.833, c = 8.610 Å), and is 8.1 Å thick, with its lowest 57% of atoms held and Al outermost. In rev-vdW-DF2 it had the lowest surface energy of 23 endings of 9 low-index faces that aren't polar, each in its smallest cell, at chemical potentials midway between those of the film's equilibria with its two neighbouring solids. In rev-vdW-DF2's tests of this slab with Cl, CO and an adatom, a finer k-mesh than the energies' moved an energy of adsorption by up to 0.03 eV (1.9%), a wider cell (where the site was the same) by 0.007 eV (0.5%), and more held layers by 0.07 eV (4.5%), where the percentages are of those energies' mean size.", "method": "Plane-wave PAW DFT in our DFT code. rev-vdW-DF2 made the structures and vibrations, from starts that learned potentials proposed, and r²SCAN+rVV10, optB88-vdW and RPBE are single points on those structures. optB88-vdW is close kin to rev-vdW-DF2, so their agreement shows little, and RPBE has no dispersion, so it binds large fragments too weakly. A star marks what is adsorbed. Each fragment is alone in its cell on a clean face, where a film that grows is crowded and rough. Energies are electronic, with no zero-point energy unless they say so. The slab is Al66Ti18, with its lowest 48 atoms held, in a cell of 1.40 nm² by 27.5 Å, with a dipole correction. Its k-mesh is 2×2 shifted for structures and 3×3 shifted for energies, which are extrapolated from a Gaussian smearing of 0.2 eV. Each energy had a search for lower electronic states. rev-vdW-DF2's also tested for a magnet, and the other methods have spin only where it found one. Wavenumbers are with the slab held still, so by the reduced mass the stretch of a bond to one of its atoms is too low, by up to about half where that atom is much the lighter. Reactants and products are each at their lowest found, and apart, from runs that aren't among those timed here. Free molecules and solids were relaxed in rev-vdW-DF2 too, in cells and meshes of their own, and each method has one cutoff for them and the slab. Atoms count as bonded within 1.22 times the sum of their covalent radii plus 0.1 Å, and hollows of different stacking aren't told apart.", "search": "The learned potential PET-MAD began 18 scans and 40 guesses with the bonds half made, and refined the lowest, which it also tried at 24 other places. Another learned potential climbed from 32 copies of the lowest tops. DFT tried 4 of the lowest paths, and a lower one may exist. Moves between sites and conformers are taken to be faster than the step. One calculator jumped between all these structures, which is the likely cause of any warning on its trajectory's energy.", "known_errors": ["Against 15 barriers of small molecules on Ru, Rh, Ir and NiAl, derived from measurements (three are those of functionals that match molecular beams, one of them RPBE), the mean absolute error was 0.41 eV (46% of the mean size) in rev-vdW-DF2, 0.50 (55%) in r²SCAN+rVV10, 0.35 (39%) in optB88-vdW and 0.16 (18%) in RPBE. On average rev-vdW-DF2 put the 7 from the gas 0.56 eV (77%) too low, the 5 splittings on the surface 0.29 eV (31%) too low and the 3 recombinations 0.28 eV (22%) too high. In rev-vdW-DF2, 29 differences between them of over 0.2 eV (0.87 on average) were 58% off, and 86% had the right sign. So rev-vdW-DF2 missed our pass mark (0.2 eV and 25%, with differences under 50% off and 85% right in sign). RPBE met it. Trends between faces are barely tested. No measured case had a halogen, a precursor or a large ligand, or was on Mo or a silicide.", "A random 162 steps were searched again on PET-MAD alone, about three times as hard and from another seed. In rev-vdW-DF2 its top was over 0.1 eV lower (about 14% of a typical barrier) in 24, and that much higher in 11. Only 10 of the lower ones were converged saddles that lead to the products, and those were at most 0.5 eV lower.", "As a test of the program alone, VASP made r²SCAN+rVV10 single points on the same structures for 1099 steps of smaller fragments without spin. Its barriers differed from our DFT code's by a mean 0.004 eV (0.6% of their mean size), and by at most 0.03."], "outcome": "The top is a saddle that was converged on DFT's forces, with a negative curvature along its mode. DFT relaxations from its two sides gave the structures before and after it. Those could stop at 0.05 eV/Å, so either may be a shelf and no true minimum.", "top_above_the_reactants_eV": {"rev-vdW-DF2": 1.07, "r²SCAN+rVV10": 1.15, "optB88-vdW": 1.13, "RPBE": 1.39, "range": "0.32 eV, 27% of their mean size (0.08 eV without RPBE)"}, "top_above_the_free_molecule_eV": {"rev-vdW-DF2": 0.48, "r²SCAN+rVV10": 0.56, "optB88-vdW": 0.49, "RPBE": 1.55, "range": "1.07 eV, 139% of their mean size (0.08 eV without RPBE)", "signs": "agree"}, "reaction_energy_eV": {"rev-vdW-DF2": 0.15, "r²SCAN+rVV10": 0.18, "optB88-vdW": 0.17, "RPBE": 0.45, "range": "0.30 eV, 126% of their mean size (0.03 eV without RPBE)", "signs": "agree"}, "rates": {"about": "By transition-state theory, at kT/h over the highest in free energy of the top and the two sides, with no tunnelling, diffusion or count of equivalent paths. Where two fragments meet, a constant is per site, and is to be multiplied by both coverages. The adsorbate's atoms vibrate harmonically on a rigid slab, with imaginary modes and those under 50 cm⁻¹ raised to that, which understates the entropy of what is loosely bound.", "°C": [200, 300, 400], "forward": {"rev-vdW-DF2_zero_point_change_to_the_top_eV": -0.19, "rev-vdW-DF2_prefactor_over_the_top_at_300_°C_per_s": "9.0e+11", "log10_rate_constant_per_s": {"rev-vdW-DF2": [2.5, 4.2, 5.4], "r²SCAN+rVV10": [1.6, 3.5, 4.8], "optB88-vdW": [1.8, 3.6, 4.9], "RPBE": [-0.9, 1.4, 3.0], "range": [3.4, 2.8, 2.4], "range_without_RPBE": [0.9, 0.7, 0.6]}}, "backward": {"rev-vdW-DF2_zero_point_change_to_the_top_eV": -0.05, "rev-vdW-DF2_prefactor_over_the_top_at_300_°C_per_s": "1.1e+13", "log10_rate_constant_per_s": {"rev-vdW-DF2": [3.8, 5.4, 6.6], "r²SCAN+rVV10": [3.2, 4.9, 6.2], "optB88-vdW": [3.2, 5.0, 6.2], "RPBE": [3.5, 5.2, 6.4], "range": [0.6, 0.5, 0.4], "range_without_RPBE": [0.6, 0.5, 0.4]}}, "from_the_gas": {"about": "Of an ideal gas that is trapped at every collision, and then either leaves or takes this step, on 15 sites a nm².", "collisions_per_site_and_s_at_10_Pa": [8900.0, 8100.0, 7500.0], "log10_chance_per_collision": {"rev-vdW-DF2": [-7.9, -7.1, -6.5], "r²SCAN+rVV10": [-8.7, -7.8, -7.1], "optB88-vdW": [-7.9, -7.2, -6.6], "RPBE": [-19.2, -16.5, -14.5], "range": [11.3, 9.4, 8.0], "range_without_RPBE": [0.8, 0.7, 0.6]}}}, "in_rev-vdW-DF2": {"apart": {"cyclo[CH2CH2CH2CH2CHCH]*": "no bond to the slab", "cyclo[CH2CH2CH2CHCHCH]*": "C to 1 Al (×2)", "H*": "H to 2 Al and 1 Ti"}, "along_the_path": {"before": {"eV_against_the_top_on_the_structures_mesh": -1.01, "parting_C5–H7_Å": 1.11, "bonded": "no bond to the slab"}, "top": {"eV_against_the_top_on_the_structures_mesh": 0.0, "parting_C5–H7_Å": 1.52, "bonded": "C to 1 Al; H to 1 Al"}, "after": {"eV_against_the_top_on_the_structures_mesh": -1.18, "parting_C5–H7_Å": 2.73, "bonded": "C to 1 Al (×2); H to 2 Al and 1 Ti"}}, "at_the_top": {"bonds_to_the_slab_Å": {"C1–Al(s)": [2.21], "H7–Al(s)": [1.83]}, "own_bonds_Å": {"C1–C3": 1.43, "C3–C5": 1.42, "C5–C8": 1.52, "C8–C11": 1.53, "C1–C14": 1.53, "C11–C14": 1.53}, "bader_charge_e": -0.94, "bader_charges_e": {"C1": -0.42, "C3": -0.15, "C5": -0.12, "C8": 0.05, "C11": 0.04, "C14": 0.05}, "work_function_eV": {"clean": 4.3, "with_it": 3.94}, "largest_move_of_a_slab_atom_Å": 0.19, "wavenumbers_cm-1": "1121i 56 63 68 136 165 197 282 321 433 471 499 615 701 797 805 832 856 896 910 980 1007 1027 1053 1087 1109 1124 1192 1234 1289 1296 1304 1315 1337 1381 1404 1417 1431 1448 2881 2890 2896 2928 2937 2964 2995 3003 3038", "structure_Å": "C1 0.00 0.00 2.32; H2 0.44 -1.00 2.43; C3 -1.43 0.04 2.38; H4 -2.00 -0.89 2.29; C5 -2.10 1.29 2.37; H6 -3.19 1.26 2.48; H7 -1.91 1.82 0.96; C8 -1.43 2.46 3.07; H9 -1.70 2.40 4.14; H10 -1.84 3.42 2.70; C11 0.10 2.47 2.91; H12 0.34 2.81 1.89; H13 0.54 3.20 3.61; C14 0.73 1.09 3.11; H15 1.79 1.13 2.84; H16 0.69 0.81 4.18; Al(s) 0.36 0.28 0.16; Al(s) -2.43 0.37 -0.01"}}, "notes": ["In RPBE the reactant lies above the free molecule at this structure, so that method's rates here mean little.", "No barrier was sought between the gas and its adsorbed state."], "notes_on_the_results": {"doubts": ["The minimum just after the top lies 0.26 eV below the products apart, so the way back from there is that much higher."]}, "run_times": ["a search for a fragment's poses with the learned potential PET-MAD (100 atoms): 524 s on 16 vCPUs (AMD EPYC).", "a search for a step's saddles with the learned potential PET-MAD (100 atoms): 1,418 s on 16 vCPUs (Intel Xeon).", "rev-vdW-DF2 search for a saddle and its ends in our DFT code, with the learned potential PET-MAD choosing the steps, 2 runs (100 atoms): 470 to 599 s each on 16 vCPUs (AMD EPYC).", "rev-vdW-DF2 relaxation of a slab in our DFT code (84 atoms): 22 s on 16 vCPUs (AMD EPYC).", "rev-vdW-DF2 single point on a slab in our DFT code, with a search for lower electronic states, 3 runs (84 to 100 atoms): 15 to 220 s each on 16 vCPUs (AMD EPYC).", "r²SCAN+rVV10 single point on a slab in our DFT code, with a search for lower electronic states, 2 runs (84 to 100 atoms): 85 to 195 s each on 16 vCPUs (AMD EPYC, Intel Xeon).", "optB88-vdW single point on a slab in our DFT code, with a search for lower electronic states, 2 runs (84 to 100 atoms): 29 to 40 s each on 16 vCPUs (AMD EPYC).", "RPBE single point on a slab in our DFT code, with a search for lower electronic states, 2 runs (84 to 100 atoms): 21 to 30 s each on 16 vCPUs (AMD EPYC).", "searches for saddles and their ends with a learned potential, and not DFT (100 atoms): 20 s on one shared H100.", "rev-vdW-DF2 force constants of an adsorbate by finite differences in our DFT code, 3 runs (100 atoms): 342 to 504 s each on 16 vCPUs (AMD EPYC)."]}